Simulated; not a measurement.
{"formula": "La3YAl4", "space_group": "P4/mmm", "property": "electric field gradients and quadrupole couplings", "method": {"name": "r²SCAN", "program": "dft", "known_error": "In our tests on 74 crystals, 83 quadrupole couplings of various elements lay typically 10% from the measured ones, and within 25% four times in five, though small ones can be far off."}, "notes": ["The gradients are for atoms at rest. Vzz is the tensor's principal value of largest size. A coupling is the size of eQVzz/h, for the isotope's tabulated quadrupole moment Q (Stone, IAEA, INDC(NDS)-0833, 2021). A site's number counts its element's sites in the structure's order."], "caution": "Some of these results are doubtful; see the notes after them.", "structure": {"cell": {"a": 3.752, "c": 15.119}, "sites": [["La", "1a", 0, 0, 0], ["La", "2g", 0, 0, 0.2577], ["Y", "1b", 0, 0, 0.5], ["Al", "2h", 0.5, 0.5, 0.1291], ["Al", "2h", 0.5, 0.5, 0.3918]], "relaxed_in": "r²SCAN", "starting_structure": "a calculated one from the Alexandria database"}, "values": {"sites": {"La1": {"Vzz_1e21_V_per_m2": -2.13, "asymmetry": 0.0, "isotope": "139La", "quadrupole_coupling_size_MHz": 10.6, "highest_NQR_line_MHz": 2.27}, "La2": {"Vzz_1e21_V_per_m2": -2.63, "asymmetry": 0.0, "isotope": "139La", "quadrupole_coupling_size_MHz": 13.1, "highest_NQR_line_MHz": 2.8}, "Y": {"Vzz_1e21_V_per_m2": 2.76, "asymmetry": 0.0}, "Al1": {"Vzz_1e21_V_per_m2": -0.29, "asymmetry": 0.0, "Vzz_axis": "along c", "isotope": "27Al", "quadrupole_coupling_size_MHz": 1.02, "highest_NQR_line_MHz": 0.305}, "Al2": {"Vzz_1e21_V_per_m2": 0.02}}}, "ground_state": {"method": "r²SCAN", "program": "dft", "energy_above_hull_meV_per_atom": 72, "magnetic_order": "none"}, "notes_on_the_results": {"notes": ["At Al2, a coarser mesh of k-points changes the gradient by 71%.", "By Löwdin's projections, Al1's p orbital along the axis of Vzz holds 0.71 electrons, and the two across it 0.69 each on average; Al2's p orbital along the axis of Vzz holds 0.72 electrons, and the two across it 0.75 each on average. These counts move charge from anions to cations, so they compare only between sites with like neighbours, and to about 0.03 electron. In our tests an imbalance of under 0.2 electron followed the gradient poorly.", "At La1, La2 and Y, a coarser mesh of k-points may change the gradient by up to a quarter, or by 0.04 × 10²¹ V/m² where it is small.", "At Al2 the asymmetry comes out as 0.00, with Vzz along c (towards a neighbouring Al), and 27Al's coupling and highest NQR line as 0.058 and 0.017 MHz. Only Vzz is given as a value, and it shows only that the gradient is near zero, since in a metal so small a one may be mostly the k-mesh's noise."]}, "run_times": {"this_property": ["r²SCAN single point with electric field gradients (8 atoms, 1,936 k-points): 11 s on 16 vCPUs (AMD EPYC).", "r²SCAN single point with electric field gradients (8 atoms, 864 k-points): 17 s on 4 vCPUs (AMD EPYC).", "r²SCAN single point (8 atoms, 400 k-points): 18 s on 4 vCPUs (AMD EPYC).", "Together these used 5.3 vCPU-minutes."]}}